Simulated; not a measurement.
{"formula": "La6Sn2Si", "space_group": "Amm2", "property": "magnetic ground state among collinear orders", "method": {"name": "r²SCAN", "program": "dft", "known_error": "On metals with no moment on V to Ni or in an f shell in our tests, it told rightly whether a magnet has a net moment or is an antiferromagnet in 4 of 7, gave moments to 7 of 18 that have no magnetic order, and made weak magnets' moments several times too large. Its competing phases and elements may have used any of our builds. Put on one zero, their energies agreed within 0.13 meV per atom in nine of ten, but about one magnetic run in fifty ended in another state."}, "notes": ["The moments are spins alone, and a site's is that within a sphere whose radius is about 0.4 of its atom's shortest bond.", "A label such as La2 counts that element's sites, in the structure's order.", "The values with spin–orbit coupling rest on a further run, with no atom moved and the spins started along c. All the others leave it out.", "The polarisation is averaged over about 0.1 eV."], "caution": "Some of these results are doubtful; see the notes after them.", "values": {"magnetic_order": "ferromagnetic", "kind_of_order_is_decided_in_this_method": false, "net_moment_μB_per_formula_unit": 0.88, "magnetisation_T": 0.035, "site_moments_μB": {"La2": 0.05, "La3": 0.09, "La4": 0.05}, "spin_polarisation_at_fermi_level_percent": 22, "with_spin_orbit": {"net_spin_moment_μB_per_formula_unit": 0.96}, "without_it_on_the_same_k_points": {"net_spin_moment_μB_per_formula_unit": 0.95}, "list_of_orders": [{"order": "parallel spins", "energy_meV_per_magnetic_atom": -4.4}, {"order": "no moments", "energy_meV_per_magnetic_atom": 0}]}, "structure": {"cell": {"a": 4.535, "b": 14.713, "c": 8.687}, "sites": [["La", "2a", 0, 0, 0], ["La", "2b", 0.5, 0, 0.2673], ["La", "4d", 0, 0.1052, 0.5867], ["La", "4e", 0.5, 0.2007, 0.9264], ["Sn", "4d", 0, 0.1816, 0.2185], ["Si", "2b", 0.5, 0, 0.7614]], "relaxed_in": "r²SCAN", "starting_structure": "a calculated one from the Alexandria database"}, "ground_state": {"method": "r²SCAN", "program": "dft", "energy_above_hull_meV_per_atom": 40}, "notes_on_the_results": {"notes": ["By their coarse meshes of k-points, the list's energies can be several meV off.", "Started from a learned potential's guess instead, DFT relaxes the crystal into another form, with space group P-62m and 33.39 Å³ per atom, which is 40 meV per atom lower. That form is ferromagnetic, with moments of up to 0.49 μB within atomic spheres.", "The crystal lies 40 meV per atom above another structure of this formula, one from Alexandria in space group P-62m.", "The magnetic order is undecided, since a rougher run with opposed spins, which are slight within the atomic spheres, ended near or below parallel spins and wasn't followed up. The values are for the lowest of the other states. DFT often gives a metal weak moments that the real one lacks, so this one's may not be real.", "No state is clearly lower than this one, of those found from eight collinear starts. The list's distances and energies, per magnetic atom, are from rougher runs with fewer k-points, on the structure relaxed from parallel spins. With the two compared states relaxed and with the full k-points, the best other state lies 5.9 meV per magnetic atom higher. One rougher run, whose opposed spins are slight within the atomic spheres, ended 2.5 meV per magnetic atom above parallel spins, and isn't counted among the other states. So parallel spins may lead by less or not at all. The atoms that count as magnetic here are 5/6 of the La."]}}